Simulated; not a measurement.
{"property": "capture of carriers at a defect's level", "host": "zinc-blende GaP", "formula": "GaP", "space_group": "F-43m", "defect": "W on a site of Ga", "symbol": "W_Ga", "level": "(0/-1)", "series": ["Capture at the levels of W_Ga in zinc-blende GaP", "Capture at the (0/-1) level of W_Ga in zinc-blende GaP, alone and with a neighbouring defect", "Capture at the (0/-1) level of defects on a site of Ga in zinc-blende GaP", "Capture at the (0/-1) level of W on a cation's site, in several hosts"], "method": "Every value is calculated by DFT, and not measured, in our plane-wave PAW DFT code. Each is under its method's name: the screened hybrid HSE06; DD-r²SCAN, which is r²SCAN with a share of 1/ε∞ = 0.107 of unscreened exact exchange; the middle-range hybrid HISS; or plain r²SCAN, whose gap is too narrow. The cell has 216 sites, on r²SCAN's lattice, with one mean-value k-point and smooth cutoffs centred on 330 eV (HSE06 and HISS) and 360 eV (DD-r²SCAN and r²SCAN). Each charge's start came from a search of many sites, shapes and spins in r²SCAN and HSE06. HSE06 relaxed those starts. To find two states that a downhill path joins, one charge's structure is then given the other charge and relaxed. Each method relaxed both states at those spins, and followed each along the line through the minima, with closed shells kept unpolarised. Lower electronic states were searched for at both minima's structures, and not at the other points. The points take a looser SCF tolerance than the default, which moved a test's energy by under 0.2 meV. Where the carrier leaves its orbital on the defect, the difference of the two curves is extended as a straight line. Levels have Kumagai and Oba's correction (Phys. Rev. B 89, 195205), and count from that method's own band edges. The ions beyond the cell are added, as a second vibration that a point charge displaces, to the relaxation energies, Huang–Rhys factors, light, barriers and cross-sections. Cross-sections follow Alkauskas, Yan and Van de Walle (Phys. Rev. B 90, 075202), on each method's anharmonic curves. All take HSE06's electron–phonon coupling with the bands within 26 meV of the edge, uncorrected for the cell's charge, and a point charge's Sommerfeld factor at HSE06's harmonic mean mass. That analysis is by our own code. There is no spin–orbit coupling, dispersion term, vibrational entropy or narrowing of the gap by vibrations.", "lab_check": {"result": "This kind missed most of the marks that were set before it was compared with measurements. Only its levels passed. The figures are HSE06's, mostly for Si, Ge and GaN, and no gate oxide or silicon nitride was checked.", "levels": "Passed in HSE06 and DD-r²SCAN, and missed in the other two. 55 of 57 were found, and missed by 0.13 eV on average (10% of the gap), and by up to 0.67. DD-r²SCAN's missed by 0.13, HISS's by 0.18 and r²SCAN's by 0.28. Differences within a host missed by 0.14 eV, which is 90% of their mean size, though those over 0.2 eV had the right sign in 93% of pairs. The only three in oxides (Ga₂O₃ and ZnO) were all about 0.4 eV too shallow (34 to 71% of their depth). HSE06's gaps of GaN and AlN are 8% too narrow, and the other hybrids' 5 to 16% too wide. Oxides' gaps may be further off.", "relaxation_energies": "Missed. 20 were too large by 0.17 eV on average (53% of the measured mean), as an offset and not a factor, and the other hybrids' were larger still. In GaN about 0.07 eV of that comes from how the measured ones are defined. Changes within a host were good to 28%, and those over 0.1 eV had the right sign in 96% of pairs. Ten phonon energies were 37% too low, largely as they leave out the ions beyond the cell.", "light": "Missed. All 16 energies were too low, by 0.45 eV on average (17%; DD-r²SCAN's missed by 12% and HISS's by 11%) and by up to 1.3 in ZnO, though changes over 0.2 eV within a host all had the right sign. Ten widths in GaN were within 11% on average, but their order was unreliable.", "cross_sections": "Missed badly. 30 of 44 got a value. The 16 that release under three times their relaxation energy were off by a median factor of 10, and by up to 10⁵. The other 14 were off by a median factor of about 6,000, and by up to 10¹⁰ or more, nearly all too low, as were all 7 at attractive centres.", "barriers": "Missed. The cross-sections' own had a value for only 11, which missed by 0.02 eV on average, or as much as their size. Of the 16 classical barriers on the curves, 8 were under 0.1 eV, and the rest were 0.12 to 2.3 eV. So a high barrier or a small cross-section here doesn't show that the real capture is slow."}, "known_error": "A random sample, of 69 levels of 25 defects, was repeated in HSE06 in a cell about twice as large, at one k-point. In gaps over 2 eV the levels moved by 0.3% of the gap on average, the relaxation energies by 1.5% of their mean and the barriers by 5% of theirs. In narrower gaps those were 1.3%, 7% and 27%, the last mostly in a few cases. Cross-sections typically moved under twofold, but at worst by over 10⁵ (in Ge). By the later, fuller set of those repeats, about one in nine distances between the minima, and one in seven Huang–Rhys factors, moved by 10% or more. Searching 26 crossings in all coordinates changed their barriers by about 20% of their mean, and lowered 5 by over 0.1 eV. In a small cell, VASP's HSE06 repeated 172 sums of the two relaxation energies to 0.3% of their mean in the wider gaps, and to 0.5% in the narrower. In one more it ended in another electronic state, and was 55% higher. A barrier that rests on an extended curve is rough. Searching 47 defects again, with three times the random moves, found a state that was over 0.1 eV lower at 5 of their 154 stable charges (3%), all in oxides.", "definitions": "Q is the mass-weighted distance along the straight line from the higher charge's minimum (x = 0) to the lower's (x = 1). A charge's relaxation energy is its energy at the other's structure above its own minimum. Its phonon energy is from the cell's curvature along Q about that minimum, and its Huang–Rhys factor counts the phonons in its relaxation. A barrier on the curves is the least classical energy at which the two states meet, with the carrier at its band's edge. Tunnelling or a crossing off the line can make a real activation energy far lower, and a repulsive centre's field adds to it. Marcus's is (released − λ)²/4λ, for the mean relaxation energy λ, where the two are within twofold. A capture is inverted if it releases more than the final charge's relaxation energy. Light's energies are vertical ones, between the level and that band's edge. They're given where they lie in the gap and both charges keep the carrier on the defect, and don't show that it glows. A width is at half height, for a Gaussian. It takes one vibration along the line for all those in the cell, and so is narrower than they would give wherever soft and stiff ones both take part. A cross-section is for direct capture by many phonons alone, into one final structure, and is the coefficient over √(3kT/m), with the density-of-states mass. It leaves out capture through excited or hydrogen-like states, other vibrations, Auger capture and light, so a real one can be far larger. The carrier is taken to be in its band, though many oxides trap holes by themselves. A host's atom between the sites, with an empty site beside it, has sometimes just swung aside by about 1 Å, with its bonds whole. A small v is a vacancy.", "notes_with_values_in_HSE06_unless_they_name_another_method": ["Some of these results are doubtful; see the notes after them."], "band_gap_eV": {"HSE06": 2.26, "DD-r²SCAN": 2.35, "HISS": 2.54, "r²SCAN": 1.85}, "level_above_valence_band_eV": {"HSE06": 1.54, "DD-r²SCAN": 1.55, "HISS": 1.84, "r²SCAN": 1.21}, "distance_between_the_minima_u½Å": {"HSE06": 0.93, "DD-r²SCAN": 0.92, "HISS": 0.93, "r²SCAN": 0.89}, "longest_move_of_an_atom_Å": {"HSE06": 0.03, "DD-r²SCAN": 0.03, "HISS": 0.03, "r²SCAN": 0.03}, "part_of_each_relaxation_energy_from_ions_beyond_the_cell_eV": 0.02, "states": [{"charge": 0, "net_spin_μB": 1, "structure_in_HSE06": "One W lies on a 4-fold site of Ga, with 4 P at 2.35 Å.", "relaxation_energy_eV": {"HSE06": 0.08, "DD-r²SCAN": 0.08, "HISS": 0.09, "r²SCAN": 0.08}, "phonon_energy_meV": {"HSE06": 24, "DD-r²SCAN": 24, "HISS": 25, "r²SCAN": 24}, "Huang_Rhys_factor": {"HSE06": 2.9, "DD-r²SCAN": 2.9, "HISS": 3.1, "r²SCAN": 2.7}}, {"charge": -1, "net_spin_μB": 0, "structure_in_HSE06": "One W lies on a 4-fold site of Ga, with 4 P at 2.33 Å.", "relaxation_energy_eV": {"HSE06": 0.08, "DD-r²SCAN": 0.08, "HISS": 0.09, "r²SCAN": 0.08}, "phonon_energy_meV": {"HSE06": 24, "DD-r²SCAN": 24, "HISS": 25, "r²SCAN": 24}, "Huang_Rhys_factor": {"HSE06": 2.9, "DD-r²SCAN": 2.9, "HISS": 3.1, "r²SCAN": 2.7}}], "electron_capture": {"reaction": "W_Ga(0) + e⁻ → W_Ga(-1)", "centre": "neutral", "energy_released_eV": {"HSE06": 0.72, "DD-r²SCAN": 0.8, "HISS": 0.7, "r²SCAN": 0.64}, "barrier_on_the_curves_eV": {"HSE06": 1.22, "DD-r²SCAN": 1.59, "HISS": 1.06, "r²SCAN": 1.06}, "Marcus's_barrier_eV": {"HSE06": 1.21, "DD-r²SCAN": 1.57, "HISS": 1.06, "r²SCAN": 1.04}, "emitted_light_eV": {"HSE06": 0.63, "DD-r²SCAN": 0.72, "HISS": 0.61, "r²SCAN": 0.56}, "its_width_at_0_K_eV": {"HSE06": 0.12, "DD-r²SCAN": 0.12, "HISS": 0.12, "r²SCAN": 0.12}, "absorbed_light_that_frees_the_carrier_eV": {"HSE06": 0.8, "DD-r²SCAN": 0.88, "HISS": 0.79, "r²SCAN": 0.72}, "doubts_on_the_cross_section": "In HSE06 the capture releases over three times its relaxation energy, where one vibration gives far too little, and other routes usually take over.", "direct_multiphonon_cross_section_at_300_K_cm²": {"HSE06": "under 1e-24", "DD-r²SCAN": "under 1e-24", "HISS": 3.4e-24, "r²SCAN": 8.6e-24}, "in_HSE06": {"coupling_eV_per_u½Å": 0.0047, "coupling_taken_at": "W_Ga(-1)", "Sommerfeld_factor_at_300_K": 1.0}}, "hole_capture": {"reaction": "W_Ga(-1) + h⁺ → W_Ga(0)", "centre": "attractive", "energy_released_eV": {"HSE06": 1.54, "DD-r²SCAN": 1.55, "HISS": 1.84, "r²SCAN": 1.21}, "barrier_rests_on_an_extended_curve_in": "HSE06, DD-r²SCAN and r²SCAN", "barrier_on_the_curves_eV": {"HSE06": "over 2.5", "DD-r²SCAN": "over 2.5", "HISS": "over 2.5", "r²SCAN": "over 2.5"}, "Marcus's_barrier_eV": {"HSE06": "over 2.5", "DD-r²SCAN": "over 2.5", "HISS": "over 2.5", "r²SCAN": "over 2.5"}, "emitted_light_eV": {"HSE06": 1.46, "DD-r²SCAN": 1.47, "HISS": 1.75, "r²SCAN": 1.13}, "its_width_at_0_K_eV": {"HSE06": 0.12, "DD-r²SCAN": 0.12, "HISS": 0.12, "r²SCAN": 0.12}, "absorbed_light_that_frees_the_carrier_eV": {"HSE06": 1.62, "DD-r²SCAN": 1.63, "HISS": 1.93, "r²SCAN": 1.28}, "doubts_on_the_cross_section": "In HSE06 the capture releases over three times its relaxation energy, where one vibration gives far too little, and other routes usually take over. The coupling along the line is very weak, as it is where symmetry forbids it, so other vibrations, or a band just past the edge, may carry the capture. An attractive centre often captures much faster through its hydrogen-like states.", "direct_multiphonon_cross_section_at_300_K_cm²": {"HSE06": "under 1e-24", "DD-r²SCAN": "under 1e-24", "HISS": "under 1e-24", "r²SCAN": "under 1e-24"}, "in_HSE06": {"coupling_eV_per_u½Å": 0.0009, "coupling_taken_at": "W_Ga(0)", "Sommerfeld_factor_at_300_K": 6.8}}, "agreement_between_methods": {"the_level_lies": {"in the gap's upper half": "HSE06, DD-r²SCAN, HISS and r²SCAN"}, "the_lower_barrier_on_the_curves_is": {"the electron's": "HSE06, DD-r²SCAN, HISS and r²SCAN"}, "the_electron's_capture_is": {"inverted": "HSE06, DD-r²SCAN, HISS and r²SCAN"}, "the_hole's_capture_is": {"inverted": "HSE06, DD-r²SCAN, HISS and r²SCAN"}, "range_of_λ_among_the_hybrids_as_percent_of_its_mean": 7}, "atoms_in_HSE06": {"orbital_that_takes_the_carrier": "By Löwdin's projections at x = 0.5 and one k-point, which can make like atoms differ, it has 67% on W1 (mostly d), and 2% on the half of the atoms that is furthest from the defect.", "bonds_and_near_distances_that_change_most_Å_from_0_to_-1": ["Ga1–P3 2.383 → 2.360", "Ga4–P4 2.382 → 2.361", "Ga2–P1 2.382 → 2.361", "Ga3–P2 2.382 → 2.361", "P3–W1 2.349 → 2.329", "P2–W1 2.349 → 2.329"], "columns": "atom | place at x = 0, in Å from the defect's middle | move to x = 1, in Å | moments at x = 0 and 1, in μB | Bader charges likewise", "nearest_atoms": ["W1 | 0.00 0.00 0.00 | 0.00 0.00 -0.01 | 0.70 0.00 | 1.03 0.89", "P1 | 1.36 1.36 1.35 | -0.01 -0.01 -0.01 | 0.02 0.00 | -0.95 -0.93", "P2 | -1.36 -1.36 1.35 | 0.01 0.01 -0.01 | 0.02 0.00 | -0.95 -0.93", "P3 | 1.35 -1.35 -1.36 | -0.01 0.01 0.01 | 0.02 0.00 | -0.95 -0.93", "P4 | -1.36 1.36 -1.36 | 0.01 -0.01 0.01 | 0.02 0.00 | -0.95 -0.94", "Ga1 | 2.73 -2.73 0.01 | -0.01 0.01 -0.03 | 0.02 0.00 | 0.96 0.94", "Ga2 | 2.73 2.73 -0.02 | -0.01 -0.01 0.03 | 0.02 0.00 | 0.96 0.93", "Ga3 | -2.73 -2.73 -0.02 | 0.01 0.01 0.03 | 0.02 0.00 | 0.96 0.93", "Ga4 | -2.73 2.73 0.01 | 0.01 -0.01 -0.03 | 0.02 0.00 | 0.96 0.94"]}, "curves_in_HSE06": {"columns": "x | Q in u½Å | the cell's energy in eV above its own minimum, of W_Ga(0) | of W_Ga(-1). Brackets mark a point that the curve leaves out, as one charge's electrons are changing their state there or before it, and a dash one that wasn't obtained.", "points": ["-6.92 | -6.41 | 2.588 | 3.410", "-5.01 | -4.64 | 1.390 | 2.016", "-3.23 | -2.99 | 0.592 | 1.024", "-1.54 | -1.42 | 0.137 | 0.376", "0.00 | 0.00 | 0.000 | 0.060", "0.25 | 0.23 | 0.004 | 0.034", "0.50 | 0.46 | 0.015 | 0.015", "0.75 | 0.69 | 0.033 | 0.004", "1.00 | 0.93 | 0.059 | 0.000", "2.53 | 2.34 | 0.384 | 0.143", "4.12 | 3.81 | (1.007) | 0.606", "5.71 | 5.29 | – | 1.406", "7.36 | 6.82 | – | 2.606"]}, "repeats": {"HSE06_in_64_sites_at_one_k_point": {"level_above_valence_band_eV": 1.53, "distance_u½Å": 0.96, "relaxation_energies_eV": [0.09, 0.09], "barriers_eV": {"electron": 1.14, "hole": "over 2.5"}, "sum_of_that_cell's_own_two_relaxation_energies_at_those_structures_eV": {"HSE06 in our DFT code": 0.11, "HSE06 in VASP 6.6.1, at 600 eV": 0.11, "the RPA on HSE06's orbitals, in our DFT code, for which one k-point is rough, above all in a narrow gap": 0.089}}, "HSE06_in_512_sites_at_one_k_point": {"level_above_valence_band_eV": 1.54, "distance_u½Å": 1.0, "relaxation_energies_eV": [0.08, 0.08], "barriers_eV": {"electron": 1.22, "hole": "over 2.5"}, "cross_sections_at_300_K_cm²": {"electron": "under 1e-24", "hole": "under 1e-24"}}, "electron's_barrier_in_HSE06_by_a_search_in_all_coordinates_eV": "1.21, by extrapolation"}, "host_crystal": {"primitive_cell_Å": ["2.7260 -2.7260 0.0000", "-2.7260 0.0000 -2.7260", "2.7260 2.7260 0.0000"], "supercell_matrix": [[-3, -6, -3], [-3, 0, 3], [-3, 0, -3]], "nearest_image_Å": 16.4, "means_over_directions_in_r²SCAN": {"optical_permittivity": 9.38, "static_permittivity": 11.4, "mean_longitudinal_optical_phonon_meV": 49}, "masses_of_one_band_and_valley_in_HSE06": {"electron": {"density_of_states": 0.38, "harmonic_mean": 0.3}, "hole": {"density_of_states": 0.66, "harmonic_mean": 0.23}}}, "notes_on_the_results": {"notes_with_values_in_HSE06_unless_they_name_another_method": ["In this host bonds that should be equal can come out slightly unequal. "]}, "run_times": ["HSE06 relaxation and search for lower electronic states in our DFT code, 3 runs (216 atoms): 41 to 80 s each on one H200.", "HSE06 in our DFT code: both charges' relaxations, the points of both curves, and the searches for lower electronic states, 3 runs (64 to 512 atoms): 94 to 2,280 s each on one H200.", "HSE06 relaxation of the perfect supercell, and band edges in the primitive cell, in our DFT code, 3 runs (64 to 512 atoms): 9 to 36 s each on one H200.", "HSE06 electron–phonon couplings with the band edges in our DFT code (216 atoms): 375 s on one H200.", "DD-r²SCAN in our DFT code: both charges' relaxations, the points of both curves, and the searches for lower electronic states (216 atoms): 625 s on one H200.", "DD-r²SCAN relaxation of the perfect supercell, and band edges in the primitive cell, in our DFT code (216 atoms): 23 s on one H200.", "HISS in our DFT code: both charges' relaxations, the points of both curves, and the searches for lower electronic states (216 atoms): 629 s on one H200.", "HISS relaxation of the perfect supercell, and band edges in the primitive cell, in our DFT code (216 atoms): 50 s on one H200.", "r²SCAN in our DFT code: both charges' relaxations, the points of both curves, and the searches for lower electronic states (216 atoms): 2,408 s on 32 vCPUs (AMD EPYC).", "r²SCAN relaxation of the perfect supercell, and band edges in the primitive cell, in our DFT code (216 atoms): 112 s on 32 vCPUs (Intel Xeon).", "HSE06 electron–phonon couplings with the band edges in our DFT code (512 atoms): 750 s on one H100.", "HSE06 search for the two states' crossing in all coordinates, in our DFT code, 2 runs (216 atoms): 853 to 4,432 s each on one H200.", "two points in the RPA on HSE06's orbitals in our DFT code, in the small cell, 2 runs (64 atoms): 163 to 250 s each on one H200."]}